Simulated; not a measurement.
{"formula": "NaN3", "space_group": "C2/m", "property": "band gap", "method": {"name": "HSE06, without phonons or spin–orbit coupling, but for the values that name the coupling", "program": "dft", "known_error": "In our tests on crystals other than halides to which it gave 4 to 6 eV, HSE06 missed 14 measured band gaps by 0.4 eV on average, nearly always too narrow, and 28 edges of absorption by as much, either way."}, "notes": ["Coordinates of k are in the reciprocal axes of the conventional cell.", "The remaining notes are on the crystal's structure and ground state.", "r²SCAN makes azides too stable beside N₂. So an azide can seem stable though the real one would release energy by giving off N₂."], "structure": {"cell": {"a": 6.126, "b": 3.651, "c": 5.2, "beta": 105.74}, "sites": [["Na", "2a", 0, 0, 0], ["N", "2d", 0, 0.5, 0.5], ["N", "4i", 0.3941, 0, 0.2753]], "relaxed_in": "r²SCAN", "starting_structure": "a calculated one from the Materials Project"}, "values": {"band_gap_eV": 5.35, "gap_type": "indirect", "valence_top_at": "zone-boundary point k = (0, 0, 0.5)", "conduction_bottom_at": "zone-boundary point k = (1, 0, −0.5)", "least_direct_gap_eV": 5.8, "least_direct_gap_at": "zone-boundary point k = (1, 0, −0.5)", "band_gap_with_spin_orbit_eV": 5.35}, "ground_state": {"method": "r²SCAN", "program": "dft", "energy_above_hull_meV_per_atom": 0, "band_gap_eV": 4.49, "magnetic_order": "none"}, "notes_on_the_results": {"notes": ["Spin–orbit coupling doesn't change the gap in r²SCAN on this structure, and so is taken not to change HSE06's."]}, "run_times": {"this_property": ["HSE06 single point with band energies (4 atoms, 90 k-points, bands at 4 k-points): 6 s on 16 vCPUs (AMD EPYC).", "r²SCAN+SOC single point with band energies (4 atoms, 192 k-points, with a search for the band edges over many further k-points): 8 s on 4 vCPUs (AMD EPYC).", "Together these used 2.1 vCPU-minutes.", "Of these, the runs added for a study of the band edges with spin–orbit coupling (methods run: r²SCAN+SOC) used 32 vCPU-seconds.", "A calculation may also rest on runs that weren't added for it."]}}